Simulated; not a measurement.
{"formula": "CaCuGeO4·H2O", "space_group": "P2_1/c", "property": "refractive index and optical absorption", "method": {"name": "r²SCAN by independent particles, moved to HSE06's gap, without excitons, local fields, phonons or spin–orbit coupling", "program": "dft", "known_error": "We have no test on magnets, and in our tests on 54 other crystals with direct gaps over 1.2 eV, it missed the refractive index measured below the gap by 3% on average."}, "notes": ["The onsets share the error of HSE06's gap. In our tests on nine magnetic oxides of copper, HSE06's gap was always wider than the measured one, by 1.4 eV on average.", "The remaining notes are on the crystal's structure and ground state.", "r²SCAN can choose the wrong magnetic order, or give one to a crystal that really has none."], "caution": "Some of these results are doubtful; see the notes after them.", "structure": {"cell": {"a": 5.138, "b": 16.113, "c": 5.491, "beta": 102.44}, "sites": [["Ca", "4e", 0.1508, 0.1773, 0.3428], ["Cu", "2a", 0, 0, 0], ["Cu", "2d", 0.5, 0, 0.5], ["Ge", "4e", 0.4853, 0.1116, 0.9667], ["O", "4e", 0.138, 0.7085, 0.8699], ["O", "4e", 0.1642, 0.6053, 0.4692], ["O", "4e", 0.3394, 0.0487, 0.1725], ["O", "4e", 0.3422, 0.0865, 0.6563], ["O", "4e", 0.4001, 0.2115, 0.0433], ["H", "4e", 0.1367, 0.6677, 0.7359], ["H", "4e", 0.3189, 0.736, 0.9041]], "relaxed_in": "r²SCAN", "starting_structure": "a calculated one from the Materials Project"}, "values": {"refractive_index_at_long_wavelengths": 1.73, "electronic_permittivity": 3.0, "refractive_index_at_589_nm": 1.76, "refractive_index_at_589_nm_by_polarisation": {"at 28° from a": 1.74, "along b": 1.75, "at 41° from c": 1.79}, "birefringence_at_long_wavelengths": 0.044, "birefringence_at_589_nm": 0.058, "abbe_number": 35, "onset_of_direct_absorption_at_1_per_μm_eV": 4.17, "onset_above_band_gap_eV": 0.0, "onset_of_direct_absorption_at_10_per_μm_eV": 4.17, "direct_absorption_at_589_nm_per_μm": 0, "efficiency_of_an_ideal_solar_cell_0.5_μm_thick_by_direct_absorption_percent": 0.0}, "ground_state": {"method": "r²SCAN", "program": "dft", "energy_above_hull_meV_per_atom": 0, "magnetic_order": "antiferromagnetic"}, "notes_on_the_results": {"notes": ["Every transition is moved up by 2.35 eV, which makes the least direct gap 4.17 eV, as in HSE06. That is also its band gap.", "The transition across r²SCAN's least direct gap is weak: its Kane energy 2|p|²/m is 0.04 eV, as a mean over polarisations. Several states lie at each end, and the Kane energy is summed over those at one end. No transition at that point up to 3.0 eV higher has a mean Kane energy of 1 eV. But absorption is strong just above that gap, so the transition across the least direct gap doesn't describe the edge.", "Up to 11 eV, the mean ε₂, smoothed by 0.1 eV, has peaks of 1.5 at 4.3 eV, 1.5 at 5.9 eV and 1.0 at 6.6 eV.", "The shift exceeds the gap that it corrects, so the strength of the absorption near the edge is uncertain. Where that absorption is strong, the index is uncertain too, even at long wavelengths. In a magnet one shift for all transitions is crude, and those within an ion's own shell, which colour many such crystals, are missing.", "The remaining notes are on the crystal's structure and ground state.", "Without a U, the gap in r²SCAN of a compound with moments on an open d shell can be several times too narrow."]}, "run_times": {"this_property": ["HSE06 single point with band energies (80 atoms, 6 k-points, bands at 2 k-points, spin-polarised): 85 s on 32 vCPUs (AMD EPYC).", "r²SCAN single point with independent-particle optics (80 atoms, 48 k-points, 24-point k-mesh for the optics, 545 bands, k·p interpolation between the k-points, spin-polarised): 6.0 min on 16 vCPUs (AMD EPYC).", "r²SCAN single point with independent-particle optics (80 atoms, 48 k-points, 1 k-point for the optics, 146 empty bands, spin-polarised): 5.2 min on 16 vCPUs (AMD EPYC).", "Together these used 3.8 vCPU-hours."]}}